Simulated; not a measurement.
{"title": "Selective deposition: the packing of a layer of MeSO₃H [methanesulfonic acid] on methylated amorphous SiO₂ (a model of SiOCH), with 2.8 Si–CH₃ and 1.4 OH per nm²", "series": [{"series": "Selective deposition: a layer of MeSO₃H [methanesulfonic acid] on each surface", "what_changes": "the surface"}, {"series": "Selective deposition: a layer of each inhibitor on methylated amorphous SiO₂ (a model of SiOCH), with 2.8 Si–CH₃ and 1.4 OH per nm²", "what_changes": "the inhibitor"}], "layer": "a layer of CH₃SO₃ from MeSO₃H, held by O–Si bonds, in place of some of the face's OH", "equation": "MeSO₃H + OH* → CH₃SO₃* + H₂O", "notation": "A star marks what is bound to the surface.", "method": {"slab": "The slab was cut from a glass that the learned potential PET-MAD-S 1.6 quenched from the melt, and that r²SCAN+rVV10 relaxed to zero stress. Its lower part is held, and the cut bonds there are capped with H or OH. That potential chose which silanols to condense, and CH₃ then took the place of four of the six OH that were left. One OH lies in the open, and the other is sheltered, on a Si that also bears a CH₃. r²SCAN+rVV10 relaxed that, and found none of a learned potential's annealed forms lower. For this record DFT relaxed all but the 34 held atoms of the slab's 109 (Si₂₉C₄H₂₀O₅₆), in a periodic cell of 12.05 by 12.04 Å at 91° (1.45 nm²) that is 30 Å high.", "dft": "Plane-wave PAW DFT, with a cutoff of 540 eV (around which the plane waves fade out), the Γ point alone, Gaussian smearing of 0.01 eV and a dipole correction. Each gas is one molecule in a box, at the same cutoff. Structures were converged on r²SCAN+rVV10's own forces, nearly always to 0.04 eV/Å, and to 0.1 unless a doubt says otherwise, by our optimiser, in which a learned potential only chooses the next point. Each energy is then a single point with a search for lower electronic states, magnetic ones included. The values in HSE06-D3(BJ), optB88-vdW, rev-vdW-DF2 and ωB97M-V are such single points on r²SCAN+rVV10's structures, and not those methods' own minima or saddles.", "form": "Its form is the product of a first reaction on the clean face: condensation of its O–H with the face's O–H group.", "search": "Molecules were added one at a time, from 189 starts in all, which the potential PET-MAD (PET-MAD-S 1.6, learned from r²SCAN without spin), with D3(BJ) added, relaxed and ranked. In that search each took the lowest site that was left, and the earlier ones kept theirs, though DFT may have preferred other sites at each coverage. The best were also annealed from 450 K with a second learned potential. At each listed coverage DFT took a few steps from the best few of each search, and relaxed the lowest. A lower packing may exist.", "lower_forms": "In r²SCAN+rVV10, a start from the face's shape under a tert-butyl inhibitor found the cell with 2 molecules 0.38 eV lower. DFT relaxed each such form, in which molecules or protons have moved, and perhaps some of the face's own atoms and bonds. The energies below are the lowest forms', but the structures, their other properties and the run times are the first search's."}, "known_errors": ["This method's transition states missed our check against measurements: r²SCAN+rVV10 put 18 of 19, mostly of small molecules on silicon and metals, lower against the gas than experiments do, and was off by 0.38 eV on average (76% of their mean size, or 3.7 decades in a rate at 250 °C), and rev-vdW-DF2 by 0.30 eV (59%). A second check judged r²SCAN+rVV10's mean errors by pass marks that we fixed beforehand. Its measurements are mostly of small molecules, and its desorptions mostly of weakly bound ones, near 200 K. The 55 free-energy barriers to desorption from metals were 22% off, mostly too high, which passes, but is no better than guessing one value for all (rev-vdW-DF2 was 30% off, mostly too low, and misses). Without Au and Ag r²SCAN+rVV10's error is 32%, which would miss. The 31 on bare oxides and graphite were 18% off, which passes (rev-vdW-DF2 was 29% off, and misses). The 20 prefactors of desorption were 1.5 decades off, mostly too high, which only just passes, but is no better than guessing one value for all. The 16 free-energy barriers to a first reaction on metals were 26% off, mostly too low, which misses (rev-vdW-DF2 was 26% off, mostly too low, and misses). The 14 free-energy barriers to a layer's decomposition on metals were 51% off, mostly too high, which misses, and is no better than guessing one value for all (rev-vdW-DF2 was 50% off, and misses). The worst was four times too high, in a perfect layer that left its fragments no free site, and 3 more layers gave no value. The 10 chances that a precursor reacts at a collision were 4.2 decades off, too high in 8, which misses, and is no better than guessing one value for all (rev-vdW-DF2 was 4.0 decades off, too high in 8, and misses). About half of those references are our estimates from the dose that saturates a face, whereas the calculation is for its best site. The 12 chances that H₂ or CH₄ reacts at a collision with a metal were 1.6 decades off, too high in 12, which passes (rev-vdW-DF2 was 1.0 decades off, too high in 10, and passes). The 43 full layers' densities were 27% off, which misses. On metals the outcome was right for 42 of 43 molecules that react on heating, and 18 of 27 that leave whole, which misses. Another 5 of its slowest cases hadn't ended. No rate was checked for a precursor of Mo, Ru or Hf, on a native oxide, or for any precursor on a layer.", "Of 30 random early layers that were searched again, twice as hard and from another seed, 28 (nine on conductors) were compared in r²SCAN+rVV10, as the other two had since been given another form. The full layer's count changed in 10 (36%), by one molecule in seven and by two in three, so its density is rough. At the same coverage the mean energy of adding moved by 0.05 eV on average (4% of its mean size), either way. The first molecule's moved by over 0.1 eV in five, and by 0.69 eV (32%) at most.", "This is one patch of 1.5 nm² of one glass, whose sites differ from each other and from other patches'. It has strained small rings, and hollows about 5 Å deep. Its methyls are all on top, where a real low-k film also has them inside, and often pores.", "Every molecule takes one form, that of the first on the clean face, and counts only if it lies about as close to the face as that. Later reactions, such as further bonds to the face or cross-links, are left out, as are the barriers to adding each molecule. The cell holds a whole number of molecules, so the density comes in steps of 0.69 per nm². A real layer has disorder and gaps that so small a cell can't show.", "Energies are electronic ones, extrapolated to no smearing, with no zero-point, thermal or entropy terms and no spin–orbit coupling. They hold for this slab and coverage, and the slab's size wasn't varied for this case.", "These are calculated steps on ideal slabs, and no forecast of whether or where a film grows, even where the methods agree. A rule that we built on such steps called 22 of 50 published cases of selective deposition rightly (44%), where always saying “no selectivity” gets 25.", "The SiOCH slab may not be in its lowest form. "], "doubts": ["Some of these results are doubtful; see the notes after them."], "coverages": {"about": "An energy of adding is the equation's, for each molecule that was added since the row before, and is negative where that is favourable. Heights are those of each molecule's top atom above the clean face's four highest heavy atoms. The hidden share and the widest opening (a circle's diameter) are of the molecules' van der Waals spheres, seen from straight above. The spacing is the mean distance to the nearest molecule's foot. Charges are Bader's, for each molecule's largest fragment. All but the energies are r²SCAN+rVV10's.", "in_order": [{"molecules": 0, "per_nm2": 0.0, "protons_on_the_face": {"O–H": 2}, "dipole_e_Å": -0.13, "levels_from_the_vacuum_eV": {"highest_filled": -7.73, "lowest_empty": -1.43}}, {"molecules": 1, "per_nm2": 0.7, "is": "the full layer", "energy_of_adding_eV": {"r²SCAN+rVV10": -0.25, "rev-vdW-DF2": -0.2, "optB88-vdW": -0.32, "HSE06-D3(BJ)": -0.31, "ωB97M-V": -0.31}, "bonds_to_the_face": {"O–Si": {"for_each_molecule": 1.0, "mean_Å": 1.66}}, "heights_Å": [2.0], "spacing_Å": 12.0, "hidden_share": 0.16, "widest_opening_Å": 11.2, "charge_e": -0.86, "protons_on_the_face": {"O–H": 1}, "dipole_e_Å": -0.08, "levels_from_the_vacuum_eV": {"highest_filled": -7.73, "lowest_empty": -1.33}}, {"molecules": 2, "per_nm2": 1.4, "is": "one more than the full layer", "bonds_to_the_face": {"O–Si": {"for_each_molecule": 1.0, "mean_Å": 1.68}}, "heights_Å": [2.0, 2.7], "spacing_Å": 4.7, "hidden_share": 0.32, "widest_opening_Å": 6.9, "charge_e": -0.86, "dipole_e_Å": -0.6, "levels_from_the_vacuum_eV": {"highest_filled": -8.0, "lowest_empty": -1.99}}]}, "full_layer": {"criterion": "By our own criterion the layer is full once further molecules would each gain over 0.5 eV less than the first, on average. That is the least limit that we use.", "molecules": 1, "per_nm2": 0.7, "count_by_each_method_among_the_listed_coverages": {"r²SCAN+rVV10": 1, "rev-vdW-DF2": 1, "optB88-vdW": 1, "HSE06-D3(BJ)": 1, "ωB97M-V": 1}}, "values": [{"quantity": "the energy of adding the first molecule", "eV": {"r²SCAN+rVV10": -0.25, "rev-vdW-DF2": -0.2, "optB88-vdW": -0.32, "HSE06-D3(BJ)": -0.31, "ωB97M-V": -0.31}, "agreement": "The slab's 5 methods with dispersion agree on the sign, and span 0.12 eV, or 48% of r²SCAN+rVV10's value."}], "structure": {"about": "The full layer as r²SCAN+rVV10 relaxed it, in Å, without the hydrogens on carbon. The vacuum lies along +z.", "cell_in_the_plane": [[12.05, 0.0], [-0.18, 12.04]], "molecules": ["C 12.27 -1.01 17.13; S 12.46 0.57 16.37; O 10.96 0.89 15.95; O 12.84 1.53 17.35; O 13.23 0.41 15.17"], "atoms_of_the_face_that_they_are_bonded_to": "Si 10.25 0.68 14.46"}, "notes_on_the_results": {"doubts": ["The layer that we call full hides 16% of the face, not counting the face's own groups, and has an opening 11.2 Å wide. Molecules in another form might fill that."]}, "run_times": ["search for a layer's packing with the learned potential PET-MAD and D3(BJ), 3 runs (117 to 133 atoms): 3 to 425 s each on 32 vCPUs (AMD EPYC, Intel Xeon).", "r²SCAN+rVV10 relaxation, with the learned potential PET-MAD choosing the steps, 2 runs (109 atoms): 17 to 62 s each on 16 vCPUs (AMD EPYC).", "r²SCAN+rVV10 single point, with a search for lower electronic states, 4 runs (109 to 121 atoms): 57 to 82 s each on 16 vCPUs (AMD EPYC, Intel Xeon).", "anneals by molecular dynamics, and relaxations with a learned potential, and not DFT, 2 runs (115 to 121 atoms): 130 to 131 s each on one shared H100.", "r²SCAN+rVV10 start of a relaxation, with the learned potential PET-MAD choosing the steps, 10 runs (115 to 121 atoms): 50 to 113 s each on 16 vCPUs (AMD EPYC, Intel Xeon).", "r²SCAN+rVV10 relaxation of a molecule in the DFT code, with the learned potential PET-MAD choosing the steps, 2 runs (3 to 9 atoms): 20 to 33 s each on 8 vCPUs (AMD EPYC, Intel Xeon).", "r²SCAN+rVV10 single point of a molecule in the DFT code, with a search for lower electronic states, 2 runs (3 to 9 atoms): 18 to 40 s each on 8 vCPUs (AMD EPYC, Intel Xeon).", "rev-vdW-DF2 single point, with a search for lower electronic states, 4 runs (109 to 121 atoms): 33 to 68 s each on 16 vCPUs (AMD EPYC).", "optB88-vdW single point, with a search for lower electronic states, 4 runs (109 to 121 atoms): 44 to 76 s each on 16 vCPUs (AMD EPYC, Intel Xeon).", "HSE06-D3(BJ) single point, with a search for lower electronic states, 4 runs (109 to 121 atoms): 12 to 23 s each on one H200.", "ωB97M-V single point, with a search for lower electronic states, 4 runs (109 to 121 atoms): 24 to 33 s each on one H200.", "rev-vdW-DF2 single point of a molecule in the DFT code, with a search for lower electronic states, 2 runs (3 to 9 atoms): 16 to 30 s each on 8 vCPUs (AMD EPYC, Intel Xeon).", "optB88-vdW single point of a molecule in the DFT code, with a search for lower electronic states, 2 runs (3 to 9 atoms): 15 to 35 s each on 8 vCPUs (AMD EPYC, Intel Xeon).", "HSE06-D3(BJ) single point of a molecule in the DFT code, with a search for lower electronic states, 2 runs (3 to 9 atoms): 15 to 34 s each on 8 vCPUs (AMD EPYC, Intel Xeon).", "ωB97M-V single point of a molecule in the DFT code, with a search for lower electronic states, 2 runs (3 to 9 atoms): 58 to 105 s each on 8 vCPUs (AMD EPYC, Intel Xeon)."]}